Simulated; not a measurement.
{"formula": "C12H6F2N2O4Zn", "space_group": "Fdd2", "property": "orbital make-up of the electronic states", "method": {"name": "r²SCAN+rVV10, with Löwdin's projections of the states", "program": "our DFT code", "known_error": "In our tests on 61 crystals, our DFT code and VASP agreed within 0.05 eV on a centre and 1 point on a share nine times in ten, but another choice of orbitals often changes a share by 10 to 60% of itself, and typically moves a centre by 0.1 eV, or by 0.3 for an early metal's d and 0.7 for a metal's p."}, "notes": ["Our DFT code projects the states on free atoms' orbitals, made orthogonal by Löwdin's method, and our own script averages over energy, so counts and shares are approximate.", "A shell's centre is the mean energy of the middle 80% of its filled states, over all its element's atoms, and its marks are the means around their 10% and 90% points. Its count includes its share of the bonds, so a formally empty shell has one too.", "In our tests against measurement (in arXiv:1505.05245 and arXiv:2007.11150), r²SCAN put the d states of Zn and Cd 1.6 to 3.2 eV too high.", "Energies are from the valence-band top, and states are counted down to −12 eV, or −17 for Zn 3d. A shell may have gaps between its marks, so its centre is a mean and needn't be a level. Weight in a distant band can pull a mark far out, and the centre too.", "The shares of the highest filled and the lowest empty state are means over any states that are degenerate with them. Those within 0.3 eV can differ, since a flatter band nearby can outweigh that state.", "The rest of the states lies in shells that aren't named, such as most elements' outer s, or in no orbital, as between the atoms. Most metals' empty p shells aren't projected on, so their neighbours' counts and shares take in part of that weight.", "The remaining notes are on the crystal's structure and ground state.", "The gap in r²SCAN+rVV10 is typically 20 to 30% too narrow, by our tests."], "caution": "Some of these results are doubtful; see the notes after them.", "values": {"filled_shells": {"Zn 3d": {"electrons_per_atom": 10.0, "centre_eV": -4.19, "lower_mark_eV": -5.5, "upper_mark_eV": -2.5}, "C 2p": {"electrons_per_atom": 2.5, "centre_eV": -5.41, "lower_mark_eV": -10.3, "upper_mark_eV": -1.2}, "O 2p": {"electrons_per_atom": 4.7, "centre_eV": -2.79, "lower_mark_eV": -6.4, "upper_mark_eV": -0.2}, "N 2p": {"electrons_per_atom": 3.7, "centre_eV": -4.76, "lower_mark_eV": -10.0, "upper_mark_eV": -1.3}, "H 1s": {"electrons_per_atom": 0.7, "centre_eV": -6.12, "lower_mark_eV": -10.1, "upper_mark_eV": -3.5}, "F 2p": {"electrons_per_atom": 5.3, "centre_eV": -5.98, "lower_mark_eV": -9.3, "upper_mark_eV": -3.0}}, "shares_within_0.3_eV_of_the_valence_band_top_percent": {"O 2p": 76, "Zn 3d": 9, "N 2p": 6, "C 2p": 5, "the rest": 3}, "shares_within_0.3_eV_of_the_conduction_band_bottom_percent": {"C 2p": 73, "N 2p": 15, "O 2p": 8, "the rest": 4}, "shares_of_the_highest_filled_state_percent": {"O 2p": 76, "Zn 3d": 12, "N 2p": 6, "C 2p": 2, "the rest": 3}, "shares_of_the_lowest_empty_state_percent": {"C 2p": 74, "N 2p": 13, "O 2p": 9, "the rest": 4}}, "structure": {"cell": {"a": 12.309, "b": 19.876, "c": 9.353}, "sites": [["Zn", "8a", 0, 0, 0.0008], ["C", "16b", 0, 0.1771, 0.5308], ["C", "16b", 0.0215, 0.1091, 0.5507], ["C", "16b", 0.0688, 0.2152, 0.4452], ["C", "16b", 0.0711, 0.3736, 0.6486], ["C", "16b", 0.0945, 0.2899, 0.1017], ["C", "16b", 0.1108, 0.0834, 0.4799], ["O", "16b", 0.1072, 0.0728, 0.9497], ["O", "16b", 0.1223, 0.2319, 0.0653], ["N", "16b", 0.0931, 0.4393, 0.6329], ["H", "16b", -0.0009, 0.3535, 0.5967], ["H", "16b", 0.0297, 0.4219, 0.1188], ["H", "16b", 0.0522, 0.268, 0.4263], ["F", "16b", 0.1162, 0.2676, 0.7408]], "relaxed_in": "r²SCAN+rVV10", "starting_structure": "a measured one from the Crystallography Open Database"}, "ground_state": {"method": "r²SCAN+rVV10", "program": "our DFT code", "energy_above_hull_meV_per_atom": 281, "magnetic_order": "none"}, "notes_on_the_results": {"notes": ["What a shell has below the lowest energy that is counted, as in the 2s bands of N, O and F, is left out, so its count can be short. That limit may run through a band here, so the marks and centres of C 2p, N 2p and H 1s may depend on it."]}, "run_times": {"this_property": ["Our DFT code, r²SCAN+rVV10 single point with density of states (54 atoms, 4×4×4 k-mesh, 8×8×8 k-mesh for the density of states): 3.1 min on 16 vCPUs (AMD EPYC)."]}}